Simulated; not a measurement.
{"formula": "Hf4Ir3Cu", "space_group": "I4/mmm", "property": "Mössbauer parameters", "of": {"nucleus": "193Ir"}, "method": {"name": "r²SCAN", "program": "dft", "known_error": "These runs use's own PAW data, which differ from the ground state's."}, "notes": ["Spin–orbit coupling is left out, which can move the gradients at and beside Hf and Ir. In our tests it moved some heavy elements' by next to nothing, and Bi's in Bi₂Se₃ by over half."], "caution": "The crystal's structure or ground state is in some doubt; see the notes after the results.", "values": {"sites": {"Ir1": {"isomer_shift_mm_per_s": 2.12, "quadrupole_splitting_mm_per_s": 3.42, "Vzz_1e21_V_per_m2": 22.2, "asymmetry": 0, "Vzz_axis": "along c"}, "Ir2": {"isomer_shift_mm_per_s": 1.83, "quadrupole_splitting_mm_per_s": -1.44, "Vzz_1e21_V_per_m2": -9.33, "asymmetry": 0, "Vzz_axis": "along c (towards a neighbouring Cu)"}}, "mean_isomer_shift_mm_per_s": 1.93}, "structure": {"cell": {"a": 4.646, "c": 12.908}, "sites": [["Hf", "8g", 0, 0.5, 0.1238], ["Ir", "2a", 0, 0, 0], ["Ir", "4e", 0, 0, 0.268], ["Cu", "2b", 0, 0, 0.5]], "relaxed_in": "r²SCAN", "starting_structure": "a calculated one from the Alexandria database"}, "ground_state": {"method": "r²SCAN", "program": "dft", "energy_above_hull_meV_per_atom": 48, "magnetic_order": "none"}, "notes_on_the_results": {"notes": ["The parameters are for atoms at rest. Velocities are for the γ ray of 73 keV. The splitting has the sign of eQVzz, for the ground level's tabulated quadrupole moment Q of +751 mb (Stone, IAEA, INDC(NDS)-0833, 2021). A site's number counts its element's sites in the structure's order.", "By Löwdin's projections in the DFT code, Ir1's d orbitals hold 7.95 electrons, and dxy + dx²−y² − (dxz + dyz)/2 − dz² is −0.02, with z along the axis of Vzz; Ir2's d orbitals hold 8.00 electrons, and dxy + dx²−y² − (dxz + dyz)/2 − dz² is −0.01, with z along the axis of Vzz. These counts move charge from anions to cations, so they compare only between sites with like neighbours, and to about 0.03 electron. A positive imbalance makes Vzz more positive, but uneven p orbitals, which aren't counted, often outweigh it.", "The isomer shift is against Ir metal, from the density at the nucleus by a straight line that is fitted to the measured shifts of 7 sites. So few sites make the known error itself unsure, and five of them are complex ions, which we calculated in salts of our own choice.", "The remaining notes are on the crystal's structure and ground state.", "Another structure of this formula, one built by analogy with a form of Hf₄Co₃Cu, in space group Pmm2, lies 15 meV per atom below the crystal."]}, "run_times": {"this_property": ["r²SCAN single point with electric field gradients (8 atoms, 3,087 k-points): 2.2 min on 4 vCPUs (Intel Xeon).", "r²SCAN single point with electric field gradients on a coarser k-mesh as a check (8 atoms, 1,600 k-points): 59 s on 4 vCPUs (Intel Xeon).", "r²SCAN single point (8 atoms, 800 k-points): 40 s on 4 vCPUs (Intel Xeon).", "Together these used 15 vCPU-minutes."]}}